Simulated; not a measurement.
{"series": "A metal's adatom takes a ligand from the terrace and desorbs (the metal and its face: W on W(110); the element that it takes: F; its other ligands, which are O atoms: 2; the atoms of that element on the cell's terrace: 1)", "what_changes": "the atoms of that element that it already has", "about": "These values are gathered from the members' own records, and the series may have further members that aren't given here. A pair of members is compared in the methods that have both. The methods disagree on it if two put it in opposite orders, each by more than any stated margin, and it's otherwise too close to tell if one is within that margin. Signs are counted likewise. A percentage is null where the mean size is within the margin. Agreement between methods doesn't show that they're right.", "quantities": [{"quantity": "the barrier to the ligand's uptake, from the lowest earlier minimum, in eV", "methods_and_checks": ["Plane-wave PAW DFT on slabs in the DFT code, with no zero-point terms. A learned potential proposed the structures, r²SCAN+rVV10 converged them, and any other method is a single point on those. This sort of step hasn't been checked against measurements. In a related check of 14 measured bonds of H, O, Cl and I atoms to metals, r²SCAN+rVV10 overbound by a mean 12% (28% in the four with a halogen), where RPBE erred by 5%. RPBE has no dispersion term, so can put a state that dispersion binds, as it does a large adsorbed molecule, far too high. The methods' agreement is therefore also counted without it. Each member's path starts from just one arrangement. So a difference of several tenths of an eV, or as much as a barrier itself, may only reflect the side from which the ligand comes, or a missed path."], "members": [{"member": "0", "note": "Its own record lists a doubt. One of its adsorbed product's ligands still sits in a hollow of the terrace. The barrier counts from before a move of 1.7 Å to the path's start, whose own saddle wasn't located. ", "r²SCAN+rVV10": 0.91, "rev-vdW-DF2": 0.85, "RPBE": 0.96}, {"member": "1", "note": "It counts from a form of the surface 0.10 eV below the prepared one. The barrier's saddle is that of the approach across the terrace, with the new bond's atoms still 3.3 Å apart. The barrier counts from before a move of 3.5 Å to the path's start, whose own saddle wasn't located. ", "r²SCAN+rVV10": 0.35, "rev-vdW-DF2": 0.24, "RPBE": -0.05}], "agreement": {"margin": 0.03, "all methods but RPBE": {"on_each_member's_sign": {"agree": 2, "disagree": 0}, "on_each_pair's_order": {"agree": 1, "disagree": 0}}, "all methods": {"on_each_member's_sign": {"agree": 1, "disagree": 1}, "on_each_pair's_order": {"agree": 1, "disagree": 0}}, "rev-vdW-DF2 against r²SCAN+rVV10": {"on_each_member's_sign": {"agree": 2, "disagree": 0}, "on_each_pair's_order": {"agree": 1, "disagree": 0}, "mean_difference": -0.085, "mean_absolute_difference_as_percent_of_the_mean_size": 13.5, "mean_absolute_difference_in_changes_between_members_as_percent_of_their_mean_size": 8.9}, "RPBE against r²SCAN+rVV10": {"on_each_member's_sign": {"agree": 1, "disagree": 1}, "on_each_pair's_order": {"agree": 1, "disagree": 0}, "mean_difference": -0.175, "mean_absolute_difference_as_percent_of_the_mean_size": 35.7, "mean_absolute_difference_in_changes_between_members_as_percent_of_their_mean_size": 80.4}}}, {"quantity": "the reaction energy of the ligand's uptake, to the lowest adsorbed product found, in eV", "methods_and_checks": ["Plane-wave PAW DFT on slabs in the DFT code, with no zero-point terms. A learned potential proposed the structures, r²SCAN+rVV10 converged them, and any other method is a single point on those. This sort of step hasn't been checked against measurements. In a related check of 14 measured bonds of H, O, Cl and I atoms to metals, r²SCAN+rVV10 overbound by a mean 12% (28% in the four with a halogen), where RPBE erred by 5%. RPBE has no dispersion term, so can put a state that dispersion binds, as it does a large adsorbed molecule, far too high. The methods' agreement is therefore also counted without it."], "members": [{"member": "0", "note": "Its own record lists a doubt. One of its adsorbed product's ligands still sits in a hollow of the terrace.", "rev-vdW-DF2": -0.15, "RPBE": -0.2}, {"member": "1", "note": "It counts from a form of the surface 0.10 eV below the prepared one.", "r²SCAN+rVV10": 0.09, "rev-vdW-DF2": 0.02}]}, {"quantity": "the desorption energy of the lowest adsorbed product found, in eV", "methods_and_checks": ["Plane-wave PAW DFT on slabs in the DFT code, with no zero-point terms. A learned potential proposed the structures, r²SCAN+rVV10 converged them, and any other method is a single point on those. This sort of step hasn't been checked against measurements. In a related check of 14 measured bonds of H, O, Cl and I atoms to metals, r²SCAN+rVV10 overbound by a mean 12% (28% in the four with a halogen), where RPBE erred by 5%. RPBE has no dispersion term, so can put a state that dispersion binds, as it does a large adsorbed molecule, far too high. The methods' agreement is therefore also counted without it."], "members": [{"member": "0", "note": "Its own record lists a doubt. One of its adsorbed product's ligands still sits in a hollow of the terrace.", "r²SCAN+rVV10": 5.64, "rev-vdW-DF2": 5.18, "RPBE": 3.85}, {"member": "1", "r²SCAN+rVV10": 4.39, "rev-vdW-DF2": 3.85, "RPBE": 2.51}], "agreement": {"margin": 0.03, "all methods but RPBE": {"on_each_member's_sign": {"agree": 2, "disagree": 0}, "on_each_pair's_order": {"agree": 1, "disagree": 0}}, "all methods": {"on_each_member's_sign": {"agree": 2, "disagree": 0}, "on_each_pair's_order": {"agree": 1, "disagree": 0}}, "rev-vdW-DF2 against r²SCAN+rVV10": {"on_each_member's_sign": {"agree": 2, "disagree": 0}, "on_each_pair's_order": {"agree": 1, "disagree": 0}, "mean_difference": -0.5, "mean_absolute_difference_as_percent_of_the_mean_size": 10.0, "mean_absolute_difference_in_changes_between_members_as_percent_of_their_mean_size": 6.4}, "RPBE against r²SCAN+rVV10": {"on_each_member's_sign": {"agree": 2, "disagree": 0}, "on_each_pair's_order": {"agree": 1, "disagree": 0}, "mean_difference": -1.83, "mean_absolute_difference_as_percent_of_the_mean_size": 36.6, "mean_absolute_difference_in_changes_between_members_as_percent_of_their_mean_size": 7.2}}}, {"quantity": "the reaction energy, to the product in the gas, in eV", "methods_and_checks": ["Plane-wave PAW DFT on slabs in the DFT code, with no zero-point terms. A learned potential proposed the structures, r²SCAN+rVV10 converged them, and any other method is a single point on those. This sort of step hasn't been checked against measurements. In a related check of 14 measured bonds of H, O, Cl and I atoms to metals, r²SCAN+rVV10 overbound by a mean 12% (28% in the four with a halogen), where RPBE erred by 5%. RPBE has no dispersion term, so can put a state that dispersion binds, as it does a large adsorbed molecule, far too high. The methods' agreement is therefore also counted without it."], "members": [{"member": "0", "note": "Its own record lists a doubt. One of its adsorbed product's ligands still sits in a hollow of the terrace.", "r²SCAN+rVV10": 5.48, "rev-vdW-DF2": 5.03, "RPBE": 3.64}, {"member": "1", "note": "It counts from a form of the surface 0.10 eV below the prepared one.", "r²SCAN+rVV10": 4.48, "rev-vdW-DF2": 3.87, "RPBE": 2.34}], "agreement": {"margin": 0.03, "all methods but RPBE": {"on_each_member's_sign": {"agree": 2, "disagree": 0}, "on_each_pair's_order": {"agree": 1, "disagree": 0}}, "all methods": {"on_each_member's_sign": {"agree": 2, "disagree": 0}, "on_each_pair's_order": {"agree": 1, "disagree": 0}}, "rev-vdW-DF2 against r²SCAN+rVV10": {"on_each_member's_sign": {"agree": 2, "disagree": 0}, "on_each_pair's_order": {"agree": 1, "disagree": 0}, "mean_difference": -0.53, "mean_absolute_difference_as_percent_of_the_mean_size": 10.6, "mean_absolute_difference_in_changes_between_members_as_percent_of_their_mean_size": 16.0}, "RPBE against r²SCAN+rVV10": {"on_each_member's_sign": {"agree": 2, "disagree": 0}, "on_each_pair's_order": {"agree": 1, "disagree": 0}, "mean_difference": -1.99, "mean_absolute_difference_as_percent_of_the_mean_size": 40.0, "mean_absolute_difference_in_changes_between_members_as_percent_of_their_mean_size": 30.0}}}]}